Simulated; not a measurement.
{"series": "Ions by the loss of H from fluoropropanes, in the gas", "what_changes": "the number and places of the fluorines", "about": "These values are gathered from the members' own records, and the series may have further members that aren't given here. A pair of members is compared in the methods that have both. The methods disagree on it if two put it in opposite orders, each by more than any stated margin, and it's otherwise too close to tell if one is within that margin. Signs are counted likewise. A percentage is null where the mean size is within the margin. Agreement between methods doesn't show that they're right.", "quantities": [{"quantity": "the threshold at 0 K of dissociative attachment, with the electron on what is lost, in eV"}, {"quantity": "the threshold at 0 K of dissociative ionisation, in eV", "methods_and_checks": ["A threshold is the least energy that an electron has to bring for the parts at rest, with no barrier or resonance calculated, and a negative one means that the step gives out energy. Single points in PySCF, in a triple-zeta basis with diffuse functions (quadruple zeta for CCSD(T)), on ωB97X-D3(BJ) structures, with a shared spin–orbit shift and, unless the value is vertical, zero-point energy. A member may never have been made. Each ion has the lowest form that any start reached. Other isomers weren't searched for, and may lie lower. The check that follows covers only the members that are marked as within it. On 16 measured thresholds of dissociative ionisation (of halomethanes, three hydrides and three carbonyls), ωB97M-V is off by a mean of 0.25 eV (2.1%), which passes the limit of 3% that was set beforehand, as do its trends."], "members": [{"member": "e⁻ + C3H8 → iPr⁺ + H + 2 e⁻", "note": "It's within the check.", "ωB97M-V": 11.37, "PBE0-D3(BJ)": 11.34, "r²SCAN-D4": 11.31, "B2GP-PLYP-D3(BJ)": 11.39, "CCSD(T)": 11.57}, {"member": "e⁻ + C3H8 → nPr⁺ (rearranged) + H + 2 e⁻", "note": "nPr⁺ has 1 stretched or broken C–H bond (1.97 Å) and 1 new C–H contact at a bonding distance (1.12 Å). So this value isn't comparable with an intact ion's.", "ωB97M-V": 11.37, "PBE0-D3(BJ)": 11.34, "r²SCAN-D4": 11.31, "B2GP-PLYP-D3(BJ)": 11.39, "CCSD(T)": 11.57}, {"member": "e⁻ + CH3CHFCH3 → CH3CFCH3⁺ + H + 2 e⁻", "note": "It's within the check.", "ωB97M-V": 11.09, "PBE0-D3(BJ)": 11.03, "r²SCAN-D4": 11.0, "B2GP-PLYP-D3(BJ)": 11.13, "CCSD(T)": 11.3}, {"member": "e⁻ + CH3CHFCH3 → CH3CHFCH2⁺ (rearranged) + H + 2 e⁻", "note": "CH3CHFCH2⁺ has 1 stretched or broken C–H bond (2.03 Å) and 1 new C–H contact at a bonding distance (1.11 Å). So this value isn't comparable with an intact ion's.", "ωB97M-V": 11.09, "PBE0-D3(BJ)": 11.03, "r²SCAN-D4": 11.0, "B2GP-PLYP-D3(BJ)": 11.13, "CCSD(T)": 11.3}, {"member": "e⁻ + CF3CH2CH3 → CF3CH2CH2⁺ + H + 2 e⁻", "note": "It's within the check.", "ωB97M-V": 13.03, "PBE0-D3(BJ)": 13.0, "r²SCAN-D4": 13.03, "B2GP-PLYP-D3(BJ)": 13.06, "CCSD(T)": 13.15}, {"member": "e⁻ + CF3CH2CH3 → CH3CHCF3⁺ + H + 2 e⁻", "note": "It's within the check.", "ωB97M-V": 13.03, "PBE0-D3(BJ)": 13.0, "r²SCAN-D4": 13.03, "B2GP-PLYP-D3(BJ)": 13.06, "CCSD(T)": 13.15}, {"member": "e⁻ + CF3CH2CHF2 → CHF2CHCF3⁺ (rearranged) + H + 2 e⁻", "note": "CHF2CHCF3⁺ has 1 stretched or broken C–F bond (2.31 Å) and 1 new C–F contact at a bonding distance (1.34 Å). So this value isn't comparable with an intact ion's."}, {"member": "e⁻ + CF3CF2CH3 → CF3CF2CH2⁺ (rearranged) + H + 2 e⁻", "note": "CF3CF2CH2⁺ has 1 stretched or broken C–C bond (2.47 Å) and 1 new C–C contact at a bonding distance (1.57 Å). So this value isn't comparable with an intact ion's.", "ωB97M-V": 12.51, "PBE0-D3(BJ)": 12.4, "r²SCAN-D4": 12.39, "B2GP-PLYP-D3(BJ)": 12.53, "CCSD(T)": 12.67}, {"member": "e⁻ + CHF2CF2CH2F → CHF2CF2CHF⁺ + H + 2 e⁻", "note": "It's within the check.", "PBE0-D3(BJ)": 13.32, "r²SCAN-D4": 13.26, "CCSD(T)": 13.57}, {"member": "e⁻ + CF3CH2CF3 → CF3CHCF3⁺ (rearranged) + H + 2 e⁻", "note": "CF3CHCF3⁺ has 1 stretched or broken C–F bond (2.31 Å) and 1 new C–F contact at a bonding distance (1.34 Å). So this value isn't comparable with an intact ion's.", "ωB97M-V": 13.74, "PBE0-D3(BJ)": 13.66, "r²SCAN-D4": 13.62, "B2GP-PLYP-D3(BJ)": 13.78, "CCSD(T)": 13.91}, {"member": "e⁻ + CF3CHFCHF2 → CHF2CFCF3⁺ + H + 2 e⁻", "note": "It's within the check.", "ωB97M-V": 13.93, "PBE0-D3(BJ)": 13.87, "r²SCAN-D4": 13.83, "B2GP-PLYP-D3(BJ)": 14.01, "CCSD(T)": 14.1}, {"member": "e⁻ + CHF2CF2CHF2 → CHF2CF2CF2⁺ + H + 2 e⁻", "note": "It's within the check.", "ωB97M-V": 13.12, "PBE0-D3(BJ)": 13.07, "r²SCAN-D4": 13.03, "B2GP-PLYP-D3(BJ)": 13.18, "CCSD(T)": 13.28}, {"member": "e⁻ + CF3CHFCF3 → i-C3F7⁺ + H + 2 e⁻", "note": "It's within the check.", "ωB97M-V": 14.25, "PBE0-D3(BJ)": 14.18, "r²SCAN-D4": 14.1, "B2GP-PLYP-D3(BJ)": 14.32, "CCSD(T)": 14.41}, {"member": "e⁻ + CF3CF2CHF2 → n-C3F7⁺ + H + 2 e⁻", "note": "It's within the check.", "ωB97M-V": 13.38, "PBE0-D3(BJ)": 13.32, "r²SCAN-D4": 13.27, "B2GP-PLYP-D3(BJ)": 13.44}]}, {"quantity": "the threshold at 0 K of dissociative attachment, with the electron on what remains, in eV"}]}